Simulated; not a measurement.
{"material": "amorphous Ga₀.₅Si₀.₅O₁.₅N₀.₁₇ on Si", "family": "amorphous insulators on silicon, germanium and other cubic channels", "design": {"channel": "Si", "host": "Si", "guest": "Ga", "share": 0.5, "nitrogen": 0.1}, "what": "one periodic stack of amorphous Ga₀.₅Si₀.₅O₁.₅N₀.₁₇ and Si(001), with two interfaces", "formula": "Ga25N9O90Si113", "method": "A stack is periodic, with two abrupt interfaces on Si(001), and has no native oxide, interlayer, hydrogen or fixed charge. The insulator has just enough extra anions to take the electrons of the faces' cut bonds. The insulator was melted and quenched between the faces by the learned potential PET-MAD, with every mass set to 25 u, under restraints that keep the channel whole, its back bonds free of anions, the anions apart and the film unpolarised. Then r²SCAN relaxed it for up to about eight steps at one k-point, with the channel's inner planes held, and lined up the two sides by the potentials at their atoms. The insulator's edges are medians over 6 cells of the glass alone, which PET-MAD quenched and r²SCAN relaxed. They are from PBE0 with 1/ε∞ of exact exchange, in one snapshot of PET-MAD's zero-point and 300 K vibrations. The channel's edges are HSE06's at r²SCAN's lattice, with the valence edge raised as spin–orbit coupling raises r²SCAN's. The code is our DFT code, but for the channel's lattice and spin–orbit shift and the glass's ε∞, which are VASP's.", "check_against_measurements": {"summary": "This method failed its check, against internal photoemission from one group on 12 channels and photoemission from seven groups on silicon. Between channels, a change in the insulator's conduction edge over the channel's valence edge was 0.68 eV off (root mean square), where 0.5 was allowed and predicting no change gives 0.70. A change of insulator was 0.69 eV off for electrons, against 0.64, and 0.87 for holes, against 0.92. Without silica, both were about twice as far off as predicting no change. Against internal photoemission, the conduction edges of insulators other than silica lay 0.5 eV too low on silicon, on average, and 0.5 eV too high on germanium. Barriers for holes were 0.7 eV too high on average, and Al₂O₃'s and HfO₂'s on silicon 0.9 to 2.3 eV too high. Nine of the alloy channels weren't compared, SiGe among them. The channel's gap, which the barrier for electrons subtracts, is unchecked, as are the density, the permittivity and the bonds.", "properties": {}}, "caveats": ["The potential feels no long-range field, and it sets where the ions near the interface end up, and so the interface's dipole. Melting eight pairs again in r²SCAN moved their mean barriers by up to 0.7 eV, and the standard errors leave that out.", "A stack has a gap if r²SCAN gives it over 0.3 eV at its one k-point. The others are averaged in, and the mean is unsound if they are the majority.", "By our own rule, a cell is partly crystallised if its cations' strongest Bragg peak is over half a perfect crystal's. Glassy ones have 0.15 to 0.4 of it, and some lie between.", "The hybrid's gaps of these glasses can miss those of real films by about 2 eV either way. Silica's is 9.9 eV against a measured 8.9 (Afanas'ev and Stesmans, 2000)."], "against_photoemission": "This very pair wasn't compared. In the check's Si₀.₆Hf₀.₄O₂ on Si, the insulator's conduction edge over the channel's valence edge is 0.28 eV above one group's measured value, and the barrier for holes is 1.22 eV above one group's measured value. In the check's SiO₂ on Si, the insulator's conduction edge over the channel's valence edge is 0.11 eV below the median of 3 series of measurements (whose values span 0.2 eV), and the barrier for holes is 1.13 eV above the median of 5 series of measurements (whose values span 0.5 eV). Nitrogen moves the valence edge, and this design may miss by another amount.", "this_stack": {"electron_barrier_ev": 0.889, "hole_barrier_ev": 4.35, "r2scan_gap_at_one_k_point_ev": 0.047}, "mean_of_all_stacks": {"electron_barrier_ev": 0.881, "hole_barrier_ev": 4.36, "percent_with_a_gap": 60.0}, "partly_crystallised": false, "strongest_bragg_peak_of_the_cations": 0.229, "mean_atom_of_the_channel_faces": {"bonds_to_insulator_anions": 2.0, "bonds_to_insulator_cations": 0.0, "bonds_along_the_face": 0.0, "share_with_under_four_bonds": 0.0}, "largest_force_left_ev_angstrom": 0.098, "quench_ps": 14.4, "structure_from_learned_potential": {"lattice_angstrom": [[10.88, 0.0, 0.0], [0.0, 10.88, 0.0], [0.0, 0.0, 32.499]], "sites_fractional": [["Si", 0.9802, 0.9711, 0.4235], ["Si", 0.2703, 0.2663, 0.4169], ["Si", 0.0183, 0.5147, 0.4241], ["Si", 0.2302, 0.7223, 0.4189], ["Si", 0.5256, 0.027, 0.419], ["Si", 0.7335, 0.2303, 0.4245], ["Si", 0.4694, 0.4743, 0.4161], ["Si", 0.7738, 0.7654, 0.4183], ["Si", 0.1205, 0.3737, 0.3787], ["Si", 0.3808, 0.1267, 0.3761], ["Si", 0.1226, 0.8703, 0.379], ["Si", 0.37, 0.6209, 0.375], ["Si", 0.626, 0.3699, 0.3796], ["Si", 0.8761, 0.1215, 0.3816], ["Si", 0.6286, 0.8767, 0.3785], ["Si", 0.8806, 0.6212, 0.3783], ["Si", 0.9978, 0.2468, 0.337], ["Si", 0.2492, 0.9983, 0.3367], ["Si", 0.9998, 0.7487, 0.3351], ["Si", 0.2443, 0.4964, 0.3344], ["Si", 0.5032, 0.2512, 0.3343], ["Si", 0.7524, 0.0014, 0.336], ["Si", 0.5008, 0.7505, 0.3361], ["Si", 0.7494, 0.4987, 0.337], ["Si", 0.125, 0.125, 0.2929], ["Si", 0.375, 0.375, 0.2929], ["Si", 0.125, 0.625, 0.2929], ["Si", 0.375, 0.875, 0.2929], ["Si", 0.625, 0.125, 0.2929], ["Si", 0.875, 0.375, 0.2929], ["Si", 0.625, 0.625, 0.2929], ["Si", 0.875, 0.875, 0.2929], ["Si", 0.0, 0.0, 0.2511], ["Si", 0.25, 0.25, 0.2511], ["Si", 0.0, 0.5, 0.2511], ["Si", 0.25, 0.75, 0.2511], ["Si", 0.5, 0.0, 0.2511], ["Si", 0.75, 0.25, 0.2511], ["Si", 0.5, 0.5, 0.2511], ["Si", 0.75, 0.75, 0.2511], ["Si", 0.125, 0.375, 0.2092], ["Si", 0.375, 0.125, 0.2092], ["Si", 0.125, 0.875, 0.2092], ["Si", 0.375, 0.625, 0.2092], ["Si", 0.625, 0.375, 0.2092], ["Si", 0.875, 0.125, 0.2092], ["Si", 0.625, 0.875, 0.2092], ["Si", 0.875, 0.625, 0.2092], ["Si", 0.0, 0.25, 0.1674], ["Si", 0.25, 0.0, 0.1674], ["Si", 0.0, 0.75, 0.1674], ["Si", 0.25, 0.5, 0.1674], ["Si", 0.5, 0.25, 0.1674], ["Si", 0.75, 0.0, 0.1674], ["Si", 0.5, 0.75, 0.1674], ["Si", 0.75, 0.5, 0.1674], ["Si", 0.125, 0.125, 0.1255], ["Si", 0.375, 0.375, 0.1255], ["Si", 0.125, 0.625, 0.1255], ["Si", 0.375, 0.875, 0.1255], ["Si", 0.625, 0.125, 0.1255], ["Si", 0.875, 0.375, 0.1255], ["Si", 0.625, 0.625, 0.1255], ["Si", 0.875, 0.875, 0.1255], ["Si", 0.9985, 0.9974, 0.082], ["Si", 0.2532, 0.2498, 0.0833], ["Si", 0.0003, 0.4983, 0.0834], ["Si", 0.2527, 0.748, 0.0816], ["Si", 0.4982, 0.0, 0.0837], ["Si", 0.7561, 0.2457, 0.083], ["Si", 0.4977, 0.4976, 0.0847], ["Si", 0.7541, 0.7522, 0.0841], ["Si", 0.1255, 0.371, 0.0418], ["Si", 0.3792, 0.1275, 0.0405], ["Si", 0.1265, 0.8762, 0.0394], ["Si", 0.3765, 0.6146, 0.0397], ["Si", 0.624, 0.3719, 0.0453], ["Si", 0.8739, 0.1171, 0.0376], ["Si", 0.6274, 0.8765, 0.0435], ["Si", 0.8806, 0.6301, 0.042], ["Si", 0.0258, 0.2245, 0.9997], ["Si", 0.2344, 0.0222, 0.9994], ["Si", 0.0287, 0.7263, 0.9976], ["Si", 0.2297, 0.5079, 0.9973], ["Si", 0.527, 0.2336, 0.9995], ["Si", 0.7223, 0.012, 0.9958], ["Si", 0.5265, 0.7279, 0.0043], ["Si", 0.7271, 0.5208, 0.0078], ["O", 0.9754, 0.288, 0.9571], ["O", 0.7144, 0.1684, 0.7026], ["Ga", 0.497, 0.4402, 0.7259], ["O", 0.6314, 0.6265, 0.9906], ["Ga", 0.933, 0.3201, 0.7632], ["O", 0.345, 0.5377, 0.7238], ["N", 0.7639, 0.3748, 0.629], ["O", 0.7624, 0.9393, 0.9544], ["O", 0.5601, 0.0107, 0.6639], ["O", 0.7172, 0.7012, 0.4594], ["O", 0.0418, 0.6558, 0.7941], ["O", 0.9419, 0.5979, 0.5666], ["Ga", 0.798, 0.2784, 0.6734], ["O", 0.6747, 0.7275, 0.7272], ["O", 0.2408, 0.3759, 0.6556], ["O", 0.0788, 0.0423, 0.7315], ["N", 0.2895, 0.0953, 0.688], ["O", 0.6445, 0.5714, 0.5228], ["Si", 0.3066, 0.0364, 0.5523], ["N", 0.5377, 0.4656, 0.7846], ["Si", 0.6781, 0.0226, 0.695], ["Si", 0.6054, 0.4081, 0.6328], ["O", 0.1874, 0.758, 0.738], ["O", 0.189, 0.6203, 0.6655], ["O", 0.465, 0.0485, 0.8392], ["O", 0.8079, 0.7578, 0.7944], ["Ga", 0.3988, 0.3927, 0.816], ["Ga", 0.2243, 0.4336, 0.8992], ["O", 0.0813, 0.9255, 0.6622], ["O", 0.3713, 0.3766, 0.8737], ["Si", 0.957, 0.7443, 0.5843], ["Si", 0.8038, 0.6896, 0.75], ["O", 0.4407, 0.8156, 0.7157], ["N", 0.4953, 0.2906, 0.622], ["Si", 0.1793, 0.505, 0.6351], ["O", 0.8909, 0.7492, 0.6284], ["O", 0.2488, 0.4785, 0.7951], ["Ga", 0.3076, 0.1905, 0.74], ["O", 0.095, 0.5305, 0.7331], ["Ga", 0.9254, 0.3013, 0.8584], ["O", 0.9931, 0.516, 0.9325], ["O", 0.8746, 0.8658, 0.4369], ["O", 0.9285, 0.3295, 0.7084], ["Ga", 0.168, 0.2495, 0.827], ["Si", 0.2834, 0.473, 0.5509], ["O", 0.5732, 0.2228, 0.884], ["O", 0.8357, 0.3473, 0.8083], ["Ga", 0.3055, 0.7075, 0.6951], ["O", 0.7934, 0.2882, 0.4663], ["O", 0.6881, 0.0177, 0.8696], ["N", 0.3305, 0.2356, 0.7974], ["Ga", 0.991, 0.87, 0.5056], ["Ga", 0.1894, 0.866, 0.6189], ["N", 0.0937, 0.3806, 0.858], ["Si", 0.0596, 0.6735, 0.7435], ["O", 0.2611, 0.0023, 0.5979], ["O", 0.627, 0.1261, 0.9861], ["O", 0.245, 0.5405, 0.5935], ["Ga", 0.5122, 0.3595, 0.9097], ["Si", 0.4024, 0.8908, 0.9331], ["O", 0.4127, 0.5382, 0.5379], ["O", 0.2097, 0.1851, 0.4537], ["O", 0.0641, 0.7296, 0.4959], ["Si", 0.9468, 0.6488, 0.9152], ["O", 0.6847, 0.5795, 0.8412], ["O", 0.2567, 0.4465, 0.953], ["O", 0.837, 0.0368, 0.8], ["O", 0.8306, 0.3757, 0.8963], ["O", 0.4573, 0.9692, 0.4589], ["O", 0.8037, 0.9548, 0.6824], ["Ga", 0.7299, 0.8689, 0.9054], ["O", 0.5827, 0.5161, 0.5985], ["Si", 0.8307, 0.0312, 0.8495], ["Si", 0.5499, 0.4922, 0.5503], ["O", 0.0325, 0.2107, 0.792], ["Si", 0.124, 0.0563, 0.6843], ["Si", 0.5509, 0.08, 0.8784], ["Ga", 0.8874, 0.4455, 0.5926], ["Ga", 0.3741, 0.2545, 0.6607], ["Ga", 0.1075, 0.5531, 0.8346], ["O", 0.5938, 0.5045, 0.9128], ["N", 0.9603, 0.4761, 0.4712], ["O", 0.1402, 0.6277, 0.993], ["Ga", 0.2124, 0.863, 0.7849], ["O", 0.5311, 0.7859, 0.7894], ["O", 0.2994, 0.7837, 0.4583], ["O", 0.6279, 0.1266, 0.4362], ["O", 0.986, 0.7516, 0.9492], ["O", 0.1358, 0.6101, 0.4299], ["O", 0.6216, 0.9632, 0.7384], ["O", 0.2177, 0.5966, 0.8778], ["Ga", 0.5397, 0.6364, 0.8107], ["O", 0.1738, 0.4848, 0.5197], ["O", 0.8738, 0.3712, 0.5422], ["O", 0.3391, 0.8059, 0.8985], ["O", 0.6144, 0.7562, 0.8918], ["N", 0.0351, 0.0037, 0.4721], ["O", 0.1046, 0.7633, 0.5882], ["O", 0.8004, 0.5395, 0.7574], ["Ga", 0.918, 0.8363, 0.6744], ["Ga", 0.9419, 0.7836, 0.8262], ["O", 0.2205, 0.1032, 0.8515], ["Ga", 0.9921, 0.0423, 0.7787], ["O", 0.5519, 0.3424, 0.5439], ["O", 0.8693, 0.8923, 0.868], ["O", 0.3202, 0.8266, 0.653], ["Ga", 0.0815, 0.3256, 0.6773], ["O", 0.059, 0.1692, 0.6608], ["O", 0.0126, 0.2383, 0.4962], ["Si", 0.2252, 0.4671, 0.7451], ["Si", 0.5692, 0.8241, 0.7434], ["O", 0.5859, 0.4586, 0.6798], ["O", 0.4976, 0.995, 0.9158], ["O", 0.904, 0.8481, 0.5524], ["O", 0.4746, 0.8015, 0.9645], ["Si", 0.4501, 0.2665, 0.5712], ["O", 0.7915, 0.4388, 0.9722], ["O", 0.9098, 0.1386, 0.8698], ["O", 0.4277, 0.1251, 0.5574], ["O", 0.4726, 0.3049, 0.9607], ["O", 0.1857, 0.3259, 0.7313], ["O", 0.3035, 0.0036, 0.7797], ["O", 0.0547, 0.9023, 0.8037], ["O", 0.9921, 0.6675, 0.8677], ["O", 0.4382, 0.6171, 0.8537], ["O", 0.2948, 0.9616, 0.9582], ["O", 0.5116, 0.7613, 0.4961], ["N", 0.9328, 0.7312, 0.7219], ["Si", 0.3215, 0.7018, 0.8637], ["Si", 0.8951, 0.4019, 0.9395], ["O", 0.3453, 0.9128, 0.5269], ["O", 0.5254, 0.5501, 0.4547], ["O", 0.3705, 0.3705, 0.4332], ["Ga", 0.7147, 0.465, 0.7989], ["Ga", 0.0351, 0.5766, 0.5128], ["Si", 0.9076, 0.3445, 0.4946], ["Si", 0.6651, 0.6143, 0.8911], ["Si", 0.3355, 0.0886, 0.82], ["Ga", 0.4081, 0.9559, 0.6765], ["O", 0.1922, 0.1009, 0.5285], ["O", 0.2663, 0.759, 0.8229], ["O", 0.1305, 0.124, 0.9857], ["O", 0.4317, 0.2852, 0.7148], ["Si", 0.5981, 0.648, 0.4828], ["O", 0.0363, 0.4435, 0.6329], ["O", 0.3162, 0.3309, 0.5628], ["Si", 0.4017, 0.8554, 0.4853], ["Si", 0.1126, 0.1335, 0.4879], ["O", 0.7982, 0.647, 0.9137]]}, "structure_after_r2scan": {"lattice_angstrom": [[10.88, 0.0, 0.0], [0.0, 10.88, 0.0], [0.0, 0.0, 32.499]], "sites_fractional": [["Si", 0.9789, 0.9755, 0.4214], ["Si", 0.2716, 0.2684, 0.416], ["Si", 0.0189, 0.518, 0.4226], ["Si", 0.2297, 0.7247, 0.4184], ["Si", 0.5253, 0.0297, 0.4175], ["Si", 0.7332, 0.2321, 0.4234], ["Si", 0.4698, 0.4764, 0.4156], ["Si", 0.7738, 0.7689, 0.417], ["Si", 0.1209, 0.3747, 0.3783], ["Si", 0.381, 0.1292, 0.3751], ["Si", 0.1232, 0.873, 0.3787], ["Si", 0.3702, 0.6232, 0.3749], ["Si", 0.6268, 0.3733, 0.3793], ["Si", 0.8752, 0.1251, 0.3804], ["Si", 0.627, 0.8776, 0.3777], ["Si", 0.8814, 0.6245, 0.3776], ["Si", 0.9988, 0.2482, 0.3363], ["Si", 0.2502, 0.9994, 0.3362], ["Si", 0.0014, 0.7506, 0.3347], ["Si", 0.2451, 0.4974, 0.3344], ["Si", 0.5048, 0.2534, 0.3341], ["Si", 0.7522, 0.0018, 0.3355], ["Si", 0.5007, 0.7506, 0.3356], ["Si", 0.7507, 0.5004, 0.3366], ["Si", 0.125, 0.125, 0.2929], ["Si", 0.375, 0.375, 0.2929], ["Si", 0.125, 0.625, 0.2929], ["Si", 0.375, 0.875, 0.2929], ["Si", 0.625, 0.125, 0.2929], ["Si", 0.875, 0.375, 0.2929], ["Si", 0.625, 0.625, 0.2929], ["Si", 0.875, 0.875, 0.2929], ["Si", 0.0, 0.0, 0.2511], ["Si", 0.25, 0.25, 0.2511], ["Si", 0.0, 0.5, 0.2511], ["Si", 0.25, 0.75, 0.2511], ["Si", 0.5, 0.0, 0.2511], ["Si", 0.75, 0.25, 0.2511], ["Si", 0.5, 0.5, 0.2511], ["Si", 0.75, 0.75, 0.2511], ["Si", 0.125, 0.375, 0.2092], ["Si", 0.375, 0.125, 0.2092], ["Si", 0.125, 0.875, 0.2092], ["Si", 0.375, 0.625, 0.2092], ["Si", 0.625, 0.375, 0.2092], ["Si", 0.875, 0.125, 0.2092], ["Si", 0.625, 0.875, 0.2092], ["Si", 0.875, 0.625, 0.2092], ["Si", 0.0, 0.25, 0.1674], ["Si", 0.25, 0.0, 0.1674], ["Si", 0.0, 0.75, 0.1674], ["Si", 0.25, 0.5, 0.1674], ["Si", 0.5, 0.25, 0.1674], ["Si", 0.75, 0.0, 0.1674], ["Si", 0.5, 0.75, 0.1674], ["Si", 0.75, 0.5, 0.1674], ["Si", 0.125, 0.125, 0.1255], ["Si", 0.375, 0.375, 0.1255], ["Si", 0.125, 0.625, 0.1255], ["Si", 0.375, 0.875, 0.1255], ["Si", 0.625, 0.125, 0.1255], ["Si", 0.875, 0.375, 0.1255], ["Si", 0.625, 0.625, 0.1255], ["Si", 0.875, 0.875, 0.1255], ["Si", 0.9969, 0.9993, 0.082], ["Si", 0.2514, 0.2514, 0.0832], ["Si", 0.999, 0.4994, 0.0832], ["Si", 0.2502, 0.7498, 0.0815], ["Si", 0.4965, 0.0014, 0.0836], ["Si", 0.754, 0.2478, 0.0829], ["Si", 0.4954, 0.4998, 0.0844], ["Si", 0.7522, 0.7538, 0.0841], ["Si", 0.1235, 0.373, 0.041], ["Si", 0.3762, 0.1285, 0.0402], ["Si", 0.123, 0.8776, 0.0388], ["Si", 0.3733, 0.6178, 0.0392], ["Si", 0.621, 0.3736, 0.0449], ["Si", 0.8719, 0.1197, 0.0372], ["Si", 0.6251, 0.878, 0.0431], ["Si", 0.8775, 0.6309, 0.0418], ["Si", 0.0232, 0.2268, 0.9993], ["Si", 0.2299, 0.0251, 0.9994], ["Si", 0.0236, 0.7274, 0.9974], ["Si", 0.226, 0.5121, 0.9971], ["Si", 0.5233, 0.2351, 0.9997], ["Si", 0.7191, 0.0155, 0.9961], ["Si", 0.5235, 0.7306, 0.0039], ["Si", 0.723, 0.5239, 0.0077], ["O", 0.9714, 0.2909, 0.9566], ["O", 0.7058, 0.1778, 0.7005], ["Ga", 0.4909, 0.4492, 0.7251], ["O", 0.6279, 0.629, 0.9892], ["Ga", 0.9377, 0.3499, 0.7633], ["O", 0.3384, 0.548, 0.7222], ["N", 0.7578, 0.3813, 0.627], ["O", 0.7569, 0.946, 0.9534], ["O", 0.5471, 0.0231, 0.6635], ["O", 0.7185, 0.703, 0.458], ["O", 0.0325, 0.6669, 0.7935], ["O", 0.9379, 0.6062, 0.5653], ["Ga", 0.7906, 0.2917, 0.6734], ["O", 0.6656, 0.7372, 0.7259], ["O", 0.2329, 0.3837, 0.6539], ["O", 0.0649, 0.052, 0.7302], ["N", 0.2785, 0.1061, 0.6875], ["O", 0.6418, 0.5808, 0.5227], ["Si", 0.3053, 0.0422, 0.5508], ["N", 0.5294, 0.4756, 0.7835], ["Si", 0.6678, 0.033, 0.6936], ["Si", 0.5999, 0.415, 0.6315], ["O", 0.1782, 0.7701, 0.7374], ["O", 0.1817, 0.6284, 0.6647], ["O", 0.4563, 0.0571, 0.8378], ["O", 0.7991, 0.7675, 0.793], ["Ga", 0.3894, 0.404, 0.8158], ["Ga", 0.2131, 0.4428, 0.899], ["O", 0.0721, 0.9373, 0.6607], ["O", 0.3598, 0.3847, 0.873], ["Si", 0.9514, 0.7533, 0.5824], ["Si", 0.7949, 0.6993, 0.7488], ["O", 0.433, 0.825, 0.7151], ["N", 0.4872, 0.3006, 0.6203], ["Si", 0.1723, 0.5135, 0.634], ["O", 0.8875, 0.7587, 0.6269], ["O", 0.243, 0.4874, 0.7937], ["Ga", 0.2983, 0.2033, 0.739], ["O", 0.0885, 0.5428, 0.7327], ["Ga", 0.916, 0.3101, 0.8572], ["O", 0.9862, 0.5178, 0.9304], ["O", 0.8713, 0.8729, 0.4352], ["O", 0.9219, 0.3389, 0.7076], ["Ga", 0.1594, 0.2592, 0.8261], ["Si", 0.2782, 0.4861, 0.5497], ["O", 0.56, 0.2306, 0.883], ["O", 0.8288, 0.3594, 0.8076], ["Ga", 0.2968, 0.7169, 0.6948], ["O", 0.7931, 0.2882, 0.4655], ["O", 0.6785, 0.0278, 0.8687], ["N", 0.3221, 0.2456, 0.7961], ["Ga", 0.9805, 0.878, 0.503], ["Ga", 0.1814, 0.8775, 0.6179], ["N", 0.0845, 0.3896, 0.8569], ["Si", 0.0509, 0.6854, 0.743], ["O", 0.2621, 0.0091, 0.5969], ["O", 0.6235, 0.1287, 0.9854], ["O", 0.2383, 0.5504, 0.5927], ["Ga", 0.499, 0.3654, 0.9101], ["Si", 0.3971, 0.8939, 0.9332], ["O", 0.4083, 0.5518, 0.538], ["O", 0.2099, 0.1877, 0.4527], ["O", 0.0471, 0.7359, 0.4911], ["Si", 0.9367, 0.6516, 0.9151], ["O", 0.6758, 0.5881, 0.8402], ["O", 0.2561, 0.454, 0.9519], ["O", 0.8241, 0.047, 0.7985], ["O", 0.8219, 0.3767, 0.8964], ["O", 0.4518, 0.9742, 0.4567], ["O", 0.7909, 0.9623, 0.6798], ["Ga", 0.7189, 0.8799, 0.9047], ["O", 0.577, 0.5259, 0.5984], ["Si", 0.8198, 0.0403, 0.848], ["Si", 0.5449, 0.5039, 0.55], ["O", 0.0258, 0.223, 0.7904], ["Si", 0.1138, 0.0673, 0.6836], ["Si", 0.5401, 0.0876, 0.8776], ["Ga", 0.8818, 0.4533, 0.591], ["Ga", 0.3671, 0.2642, 0.6595], ["Ga", 0.0919, 0.5622, 0.8351], ["O", 0.5789, 0.5119, 0.9104], ["N", 0.9568, 0.4796, 0.4692], ["O", 0.1349, 0.6299, 0.99], ["Ga", 0.2, 0.8754, 0.7847], ["O", 0.5243, 0.7955, 0.7886], ["O", 0.2952, 0.787, 0.4585], ["O", 0.628, 0.1281, 0.435], ["O", 0.9767, 0.7536, 0.949], ["O", 0.1381, 0.6103, 0.4292], ["O", 0.6134, 0.9731, 0.7372], ["O", 0.2064, 0.6053, 0.8768], ["Ga", 0.5322, 0.646, 0.8099], ["O", 0.1705, 0.5013, 0.518], ["O", 0.8719, 0.3787, 0.5407], ["O", 0.3337, 0.8101, 0.8982], ["O", 0.6097, 0.7632, 0.8898], ["N", 0.0318, 0.0106, 0.4701], ["O", 0.099, 0.7773, 0.5855], ["O", 0.7905, 0.5492, 0.7562], ["Ga", 0.9087, 0.8466, 0.6731], ["Ga", 0.9318, 0.7941, 0.8256], ["O", 0.2111, 0.1122, 0.8498], ["Ga", 0.9797, 0.0573, 0.7779], ["O", 0.5462, 0.3543, 0.5429], ["O", 0.8578, 0.9012, 0.8663], ["O", 0.3081, 0.8374, 0.6535], ["Ga", 0.0725, 0.3351, 0.6761], ["O", 0.0508, 0.1792, 0.6591], ["O", 0.0142, 0.2456, 0.4955], ["Si", 0.2188, 0.4784, 0.744], ["Si", 0.5615, 0.8343, 0.7426], ["O", 0.5826, 0.4616, 0.6792], ["O", 0.4903, 0.9982, 0.9143], ["O", 0.8954, 0.8535, 0.5501], ["O", 0.4725, 0.804, 0.9634], ["Si", 0.4432, 0.2775, 0.5694], ["O", 0.7851, 0.4425, 0.9712], ["O", 0.9024, 0.1465, 0.8672], ["O", 0.4221, 0.1365, 0.5551], ["O", 0.4667, 0.3049, 0.9605], ["O", 0.1779, 0.338, 0.7296], ["O", 0.2954, 0.012, 0.7785], ["O", 0.0414, 0.9142, 0.8019], ["O", 0.9785, 0.6734, 0.8669], ["O", 0.4239, 0.6242, 0.8504], ["O", 0.29, 0.9649, 0.9579], ["O", 0.5122, 0.7679, 0.4931], ["N", 0.924, 0.7408, 0.7205], ["Si", 0.3099, 0.7102, 0.8627], ["Si", 0.889, 0.4034, 0.9393], ["O", 0.3479, 0.919, 0.526], ["O", 0.5265, 0.5517, 0.4543], ["O", 0.3712, 0.3724, 0.4327], ["Ga", 0.7057, 0.4727, 0.7981], ["Ga", 0.0265, 0.5843, 0.5105], ["Si", 0.9064, 0.3488, 0.4932], ["Si", 0.6566, 0.6201, 0.8905], ["Si", 0.3271, 0.0984, 0.8187], ["Ga", 0.3965, 0.9665, 0.6767], ["O", 0.1885, 0.1022, 0.5272], ["O", 0.2517, 0.7724, 0.8232], ["O", 0.1278, 0.1272, 0.984], ["O", 0.423, 0.2956, 0.7135], ["Si", 0.5983, 0.6528, 0.4815], ["O", 0.0291, 0.4534, 0.6319], ["O", 0.3104, 0.3429, 0.5604], ["Si", 0.4001, 0.8606, 0.4838], ["Si", 0.1107, 0.1381, 0.4865], ["O", 0.7888, 0.6457, 0.9134]]}, "definitions": "The barrier for holes is the channel's valence edge less the insulator's, and that for electrons is the insulator's conduction edge less the channel's. By our own rule, the glass's valence edge passes over one filled level for every 20 anions, which in oxides usually puts it 0.2 to 0.7 eV under the highest, and with nitrogen can put it further. Its conduction edge passes over up to as many empty levels that are spread over fewer than ten atoms.", "run_times": ["r²SCAN and HSE06 on the channel's crystal in our DFT code (8 atoms): 26 s on 16 vCPUs (Intel Xeon).", "melt, quench and vibrations of the glass with PET-MAD, 6 runs (123 atoms): 1,172 to 3,433 s each on 4 vCPUs (AMD EPYC, Intel Xeon).", "r²SCAN relaxation of the glass in our DFT code, 6 runs (123 atoms): 211 to 495 s each on 16 vCPUs (AMD EPYC, Intel Xeon).", "levels of the glass in our DFT code, once with HSE06 and twice with dielectric-dependent PBE0, 6 runs (123 atoms): 395 to 811 s each on 16 vCPUs (AMD EPYC, Intel Xeon).", "melt and quench of the insulator on the channel with PET-MAD, 10 runs (237 atoms): 650 to 1,381 s each on 16 vCPUs (AMD EPYC, Intel Xeon).", "r²SCAN relaxation of the stack in our DFT code, 10 runs (237 atoms): 126 to 229 s each on 16 vCPUs (AMD EPYC, Intel Xeon)."]}